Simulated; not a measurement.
{"property": "migration barrier of a dopant or an impurity", "host": "ZnO", "host_structure": "wurtzite", "guest": "Ge", "defect": "interstitial Ge", "charge": 2, "unpaired_electrons": 0, "choice_of_charge": "A rough first look in r²SCAN tried the charges +4, +2 and 0, and set aside 0, for which it had no lowest form that held its carriers. This one was taken as the lowest of the rest over part of the gap. It needn't be the stable one at a given Fermi level.", "definition": "The highest point of the lowest path that was found on which the guest can travel without end in at least one direction, counted from the defect's lowest form (a form is a relaxed local minimum), at a fixed charge and spin. As for diffusion in equilibrium, the path needn't pass through that form, though a guest that starts there has to get out of it first. The guest may take a host atom's site while that atom stays beside it (within 3.3 Å for the lowest form, unless the path has a lower one, and about 4.7 Å on the way, or 0.3 Å more in the larger cell). It leaves out the energy to form the defect, and any trapping at others.", "method": "Plane-wave PAW DFT in our DFT code, on the host's r²SCAN lattice, with the supercell fixed and all atoms free. Forms were relaxed from many starts and joined by climbing-image elastic bands, in r²SCAN at 420 eV, in 96 sites with one mean-value k-point. The search then went on from its low forms and hops in 300 sites with one mean-value k-point. In all it took 161 relaxations and 148 bands in r²SCAN. r²SCAN's barrier is from single points on the deciding structures, at 520 eV with 2×2×2 k-points. HSE06's adds to each of those the change from r²SCAN to HSE06 in the 96-site cell, where both relaxed the forms and the bands. HSE06 had no search of its own. The barrier has no spin polarisation. Single points at 420 eV, with the searches' k-points, then tested the lowest form and the highest saddle against r²SCAN's triplet and, if that lay under 2.5 eV above, against a start with opposite spins. Warnings about magnetism can come from those. A charged cell has a uniform background, and no correction, which would nearly cancel in a barrier. There is no zero-point, thermal, spin–orbit or added dispersion term.", "known_errors": "Against measured barriers of interstitials, r²SCAN missed 13 in covalent semiconductors, mostly silicon, by 0.11 eV on average (at worst 0.75 too low); 5 of H, Li and He in TiO₂, SnO₂ and In₂O₃ by 0.42 eV on average (at worst 1.15 too low); and 10 loosely measured ones, most in nitrides, by 0.43 eV on average (at worst 1.15 too low). HSE06 did about as well. None was of a halogen or in HfO₂, ZrO₂ or Al₂O₃, and a measured barrier can include trapping or be along a harder direction. The search can miss a lower form or path. A second one, with other random starts and twice the effort, moved 3 of 97 barriers by over 0.1 eV. VASP, on the same structures, came within 0.02 eV of 18 r²SCAN barriers of closed-shell defects in hosts with a gap, on average, and 0.11 at worst.", "doubts": ["Some of these results are doubtful; see the notes after them."], "migration_barrier_eV": {"r2SCAN": 0.62, "HSE06": 0.72}, "r2SCAN_barrier_is_for_travel": "within the (0 0 1) plane", "directions": {"about": "These are r²SCAN's as relaxed, and those by extent count from form A. Directions and planes are in the conventional cell, and stand for their equivalents, which together may span more dimensions than one path does. All but the lowest had a lighter search, and so are upper bounds.", "r2SCAN_barriers_by_extent_of_travel_eV": {"within the (0 0 1) plane": 0.62, "in all three dimensions": 1.03}, "if_it_never_rests_on_a_host_site": {"r2SCAN_barrier_eV": 0.69, "from_a_form_whose_r2SCAN_energy_is_eV": 0.12, "which_is": "Ge between the sites. Nearest to the guest are 3 O at 1.87 to 1.96 Å."}}, "path": {"about": "Structures and energies here are r²SCAN's as relaxed, before the final single points, and energies count from form A. A letter stands for all of a form's copies by symmetry, and a hop may be taken either way. Up to five of the lowest forms are listed, with those on the path. Other atoms than those named may lie well off their sites.", "forms": {"A": {"r2SCAN_energy_eV": 0.0, "is": "Ge on a site of Zn, with a displaced Zn atom 2.3 Å from it. Nearest to the guest are 3 O at 1.81 to 1.86 Å."}, "B": {"r2SCAN_energy_eV": 0.07, "is": "Ge on a site of Zn, with a displaced Zn atom 2.8 Å from it. Nearest to the guest are 4 O at 1.77 to 1.81 Å."}, "C": {"r2SCAN_energy_eV": 0.1, "is": "Ge on a site of Zn, with a displaced Zn atom 3.1 Å from it. Nearest to the guest are 4 O at 1.78 to 1.80 Å."}, "D": {"r2SCAN_energy_eV": 0.1, "is": "Ge on a site of Zn, with a displaced Zn atom 2.7 Å from it. Nearest to the guest are 4 O at 1.77 to 1.79 Å."}, "E": {"r2SCAN_energy_eV": 0.12, "is": "Ge between the sites. Nearest to the guest are 3 O at 1.87 to 1.96 Å."}, "F": {"r2SCAN_energy_eV": 0.48, "is": "Ge on a site of Zn, with a displaced Zn atom 2.4 Å from it. Nearest to the guest are 3 O at 1.84 to 2.05 Å."}}, "hops": [{"hop": 1, "between": ["E", "F"], "largest_moves": "Ge by 1.9 Å and Zn by 1.8 Å", "r2SCAN_energies_along_it_eV": [0.12, 0.21, 0.39, 0.45, 0.62, 0.55, 0.48], "is_the_highest": true}, {"hop": 2, "between": ["F", "F"], "largest_moves": "O by 1.0 Å and O by 1.0 Å", "r2SCAN_energies_along_it_eV": [0.48, 0.57, 0.6, 0.54, 0.48]}, {"hop": 3, "between": ["E", "E"], "largest_moves": "Zn by 0.4 Å, Zn by 0.4 Å, Ge by 0.4 Å, O by 0.3 Å and O by 0.3 Å", "r2SCAN_energies_along_it_eV": [0.12, 0.12, 0.13, 0.13, 0.12]}], "a_sequence_of_hops_that_repeats": [1, 2, 1, 3], "at_the_highest_saddle": "Nearest to the guest are 2 O at 1.81 to 1.84 Å.", "r2SCAN_top_of_the_lowest_path_found_that_passes_through_A_as_relaxed_eV": 0.63}, "r2SCAN_as_relaxed_by_sites_in_the_supercell_eV": {"96": 0.77, "300": 0.62, "96, for the larger cell's form and saddle": 0.73}, "structures": {"about": "The cells are the host's r²SCAN ones. The atoms are those within 4.5 Å of the guest, in Å from it, as r²SCAN relaxed them. The saddle needn't lie beside the lowest form.", "space_group": "P6_3mc (186)", "conventional_cell_ang": [[3.235, 0.0, 0.0], [-1.618, 2.802, 0.0], [0.0, 0.0, 5.211]], "supercell_ang": [[0.0, 0.0, -15.634], [8.088, -14.008, 0.0], [-8.088, -14.008, 0.0]], "lowest_form": ["Ge 0.00 0.00 0.00", "O 1.52 -0.87 -0.47", "O 0.12 1.74 -0.65", "O -1.45 -0.97 -0.65", "Zn -1.18 0.69 1.83", "O 0.08 -0.04 -3.10", "Zn -3.18 -0.08 0.12", "Zn -1.52 2.79 0.12", "O 0.00 0.00 3.19", "Zn 1.70 -0.98 -2.54", "Zn 0.09 1.86 -2.66", "Zn -1.57 -1.01 -2.66", "Zn -1.54 -2.86 0.19", "Zn 1.71 2.76 0.19", "Zn 1.67 -2.85 0.23", "Zn 3.30 -0.02 0.23", "Zn 1.71 -0.98 2.99", "O -3.12 1.80 -0.41", "O -3.01 -0.04 2.20", "O -1.48 2.63 2.20", "O 0.08 -3.76 -0.42", "O 3.30 1.82 -0.42", "Zn -1.61 -1.31 3.25", "Zn 0.33 2.05 3.25", "O -1.54 -2.86 2.17", "O 1.71 2.77 2.17", "O 1.67 -2.79 2.20", "O 3.25 -0.05 2.20", "Zn -3.16 1.83 -2.43", "O -3.20 -0.04 -3.04", "O -1.57 2.79 -3.04", "O 1.69 -2.85 -3.02", "O 3.32 -0.04 -3.02", "O -1.55 -2.90 -3.07", "O 1.74 2.79 -3.07"], "highest_saddle": ["Ge 0.00 0.00 0.00", "O 0.01 -0.81 1.62", "O -1.53 0.10 -1.02", "Zn 1.30 -1.31 -1.67", "Zn -1.46 2.17 -0.57", "O -1.37 1.89 1.40", "Zn 1.92 1.95 -0.62", "O 2.37 0.22 -1.54", "Zn -1.67 0.14 2.31", "Zn 1.91 0.11 2.16", "O 1.85 1.92 1.38", "O 0.30 -2.83 -1.30", "O 0.25 2.88 -1.20", "Zn -3.16 -0.92 -0.48", "Zn -1.33 0.05 -3.12", "Zn 0.19 -2.78 2.10", "O -3.09 -0.87 1.48", "Zn 0.25 2.88 2.06", "O 0.38 -0.88 -3.60", "O 3.44 -0.84 1.42", "Zn 3.73 -0.81 -0.51", "Zn -1.39 -3.63 -0.57", "O -1.40 -3.64 1.40", "Zn 2.13 0.27 -3.56", "O -3.01 -2.73 -1.18", "Zn 1.89 -3.78 -0.50", "O 1.82 -3.63 1.44", "Zn 0.24 2.92 -3.19", "O -1.36 1.91 -3.72", "O -3.07 2.93 -1.21", "O -1.43 0.09 4.19", "O 3.38 -2.65 -1.22", "Zn 0.20 -2.92 -3.37", "O 1.83 0.07 4.08"]}, "notes_on_the_results": {"doubts": ["In r²SCAN a form with the displaced host atom further from the guest, or the host further rearranged, lies up to 0.3 eV below the lowest compact form. It isn't the zero here, so the barrier may be too low by that much, or the defect may break up before it travels."]}, "warnings_in_any_run_including_those_set_aside": {"cutoff_below_recommended": "The cutoff of 420 eV is below the recommended 500 eV.", "neb_end_point": "The first end point is at least 0.064 eV higher than another geometry on the same side of the energy maximum, so the barrier from this end point is underestimated.", "gap_may_close": "The band gap may be spurious or overestimated because this calculation uses exact exchange with too few k-points.", "lost_moment": "An atom or the cell lost its initial magnetic moment."}, "run_times": ["a first look at one charge, with several r²SCAN relaxations side by side, in our DFT code (97 atoms): 230 s on 16 vCPUs (AMD EPYC).", "a stretch of the search, which is many r²SCAN relaxations and elastic bands, in our DFT code, 9 runs (97 to 301 atoms): 2,008 to 7,418 s each on 16 vCPUs (AMD EPYC).", "r²SCAN single point, in our DFT code, 2 runs (97 atoms): 22 to 25 s each on 16 vCPUs (AMD EPYC).", "r²SCAN single point, at the higher cutoff and on the finer mesh, in our DFT code, 6 runs (301 atoms): 385 to 497 s each on 16 vCPUs (AMD EPYC).", "relaxations in r²SCAN and then in HSE06, in our DFT code, 3 runs (97 atoms): 84 to 168 s each on 16 vCPUs (AMD EPYC, Intel Xeon).", "elastic bands in r²SCAN and then in HSE06, with their ends' relaxations, in our DFT code, 3 runs (97 atoms): 381 to 597 s each on 16 vCPUs (AMD EPYC).", "HSE06 single point, in our DFT code (97 atoms): 65 s on 16 vCPUs (AMD EPYC).", "r²SCAN single points that test a closed shell against spin-polarised states, in our DFT code (301 atoms): 874 s on 16 vCPUs (AMD EPYC).", "r²SCAN and HSE06 single points that test a closed shell against spin-polarised states, in our DFT code, 2 runs (97 atoms): 437 to 476 s each on 16 vCPUs (AMD EPYC)."]}